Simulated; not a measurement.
{"formula": "CdZnTe2", "space_group": "I-42d", "property": "point defect", "of": {"defect": "In on Cd's site"}, "method": {"name": "DD-RSH-CAM supercell at one k-point, with the atoms held where r²SCAN+rVV10 left them after a search in PBEsol, and corrected for its size", "program": "VASP 6.6.1, with our DFT code for the band gap and the permittivities, and pydefect 0.10.1 for the correction", "known_error": "Seventeen donors' levels were 0.19 eV from measured ones on average, but the six deeper than 0.1 eV were 0.4 off and the worst 1.7."}, "notes": ["Charges from +1 to −1 were calculated, in a supercell of 48 atoms whose images lie 11.8 Å apart. There, at one mean-value k-point, away from Γ, VASP relaxed ten defect structures with PBEsol, and then, with r²SCAN+rVV10, the best at each charge that the defect held. A relaxation stops, often at its first step in the second functional, once it is predicted to gain under 4 meV more in the first or 8 meV in the second, and that gain is counted. One that runs out of steps may have up to 50 meV left. The size correction (after Kumagai and Oba) uses a static permittivity of 10.4 to 10.6 by axis.", "VASP then ran DD-RSH-CAM on four of the defect's structures and on the perfect cell, with the atoms held. Those are the states that were stable in r²SCAN or might become so, and the hybrid hasn't tested any other charge. The valence-band top is the perfect cell's highest level, moved by r²SCAN's step from its k-point to the true top, and the gap of 2.3 eV is DD-RSH-CAM's by our DFT code. These values leave out spin–orbit coupling, which narrows the ground state's gap by 0.26 eV. DD-RSH-CAM's share of exact exchange falls from 100% at short range to 13% at long range, which is the inverse of the crystal's electronic permittivity, and is half way between at 0.4 Å.", "Only the nearest neighbours are listed, so longer bonds may be left out.", "The remaining notes are on the crystal's structure and ground state.", "Only estimates put some other structures of this formula higher, so one may still be lower. They rest partly on a stored DFT result in VASP's r²SCAN+rVV10, shifted by a fit to the scale of our DFT code's r²SCAN+rVV10, and partly on a structure that a learned potential relaxed, and DFT didn't.", "The gap in r²SCAN+rVV10 is typically 20 to 30% too narrow, by our tests.", "With spin–orbit coupling a gap in r²SCAN+rVV10 is usually too narrow, so it needn't be nearer the real one than the gap without."], "caution": "Some of these results are doubtful; see the notes after them.", "structure": {"cell": {"a": 6.321, "c": 12.476}, "sites": [["Cd", "4a", 0, 0, 0], ["Zn", "4b", 0, 0, 0.5], ["Te", "8d", 0.2745, 0.25, 0.125]], "relaxed_in": "r²SCAN+rVV10", "starting_structure": "a calculated one from the Materials Project"}, "values": {"host_band_gap_eV": 2.3, "stable_charges": [1, -1], "further_charges_may_be_stable": true, "transition_levels": [{"charges": "+1/-1", "above_valence_band_eV": 2.11, "below_conduction_band_eV": 0.2}]}, "ground_state": {"method": "r²SCAN+rVV10", "program": "our DFT code", "energy_above_hull_meV_per_atom": 4, "magnetic_order": "none"}, "notes_on_the_results": {"notes": ["As the Fermi level rises through the gap, the defect's charge goes from +1 to −1. (+1/−1) lies 2.11 eV above the valence-band top and 0.20 eV below the conduction-band bottom. It takes more than one electron at once, but there the charge 0 lies 0.02 eV higher, so near that a negative U isn't shown.", "Counting from the valence-band top, the study from r²SCAN+rVV10's energies, in HSE06's gap of 1.9 eV, has (+1/0) at 1.65 eV; (0/−1) unsettled at 1.87 eV. That puts (+1/0) 0.23 eV below HSE06's conduction-band bottom. That study's energy at a charge of 0 isn't plain r²SCAN's, whose self-interaction tends to spread a carrier. The trapped electron's energy is taken from its orbital, as calculated in the same structure without that carrier. Not all of that study's levels are settled.", "At a charge of +1, it has 4 Te at 2.80 Å, where Cd had 4 Te at 2.82 Å. At a charge of −1, it has 4 Te at 2.97 to 3.55 Å, 1 Cd at 3.10 Å and 2 Zn at 3.18 Å, where Cd had 4 Te at 2.82 Å (of which 1 Te is now 4.34 Å away), and lies 1.9 Å off the site."]}, "run_times": {"this_property": ["Our DFT code, r²SCAN DFPT permittivity and Born charges with their ground state (8 atoms, 5×5×5 k-mesh, 7×7×7 k-mesh for the density and further k-points of its own for the field's response): 55 s on 16 vCPUs (AMD EPYC).", "Our DFT code, RPA@r²SCAN dielectric matrix at one q-point with its ground state (8 atoms, 4 k-points, 1,040 empty bands, 150 eV screening cutoff): 15 s on 16 vCPUs (AMD EPYC).", "Our DFT code, DD-RSH-CAM single point (8 atoms, 75 k-points): 40 s on 16 vCPUs (AMD EPYC).", "Our DFT code, r²SCAN single point, 2 runs (8 atoms): 7 s (36 k-points) and 10 s (147 k-points) on 4 vCPUs (AMD EPYC).", "Our DFT code, r²SCAN single point with band energies, 3 runs (8 atoms): from 8 s (36 k-points, bands at 3 k-points) to 14 s (36 k-points, bands at 39 k-points) on 4 vCPUs, summing to 34 s.", "Our DFT code, HSE06 single point (8 atoms, 75 k-points): 38 s on 16 vCPUs (AMD EPYC).", "Our DFT code, r²SCAN DFPT Γ-point phonons, permittivity and Born charges with their ground state (8 atoms, 5×5×5 k-mesh, 7×7×7 k-mesh for the density and further k-points of its own for the field's response): 1.8 min on 16 vCPUs (AMD EPYC).", "pydefect, finite-size charge corrections, 17 runs: 2 to 3 s each on 4 vCPUs, summing to 37 s.", "Its runs, timed or not, include those on the perfect crystal, and the semilocal search for the defect's structures."]}}